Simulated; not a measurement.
{"material": "amorphous Si₈₇Zn₁₃ oxide", "family": "silicate glasses and oxynitrides", "design": {"base": "Si", "second": "Zn", "second_percent": 13, "third": null, "third_percent": 0, "fourth": null, "fourth_percent": 0, "nitrogen": 0}, "nominal_atomic_percent": {"O": 65.16, "Si": 30.31, "Zn": 4.53}, "method": "One cell of this glass, which learned potentials quenched from the melt and DFT then relaxed. One cell's values scatter about the glass's. Springs kept the hot anions from pairing. So fast a quench leaves more disorder than a real glass has, and the composition may really crystallise or unmix. VASP then calculated the cells in r²SCAN+rVV10 at one k-point, without spin. A cell counts as relaxed if no force is over 0.15 eV/Å. A learned potential proposes how the ions follow a strain or a field, and directions in which it slides are pinned. That can leave one cell's modulus a fifth too high. The moduli are Voigt's averages, an upper bound. Neighbours are counted within 1.32 times the cation's usual distance to its three nearest anions, and their means are over the cations. The mean bond length averages each kind of bond's median. The formation energy is from the elements' crystals and molecules, whose runs had their own cutoff and k-meshes, with no correction. The electrons' responses are plain r²SCAN's. The spectrum is of independent electrons on a finer mesh, with the empty bands raised by HSE06's shift. Tauc's line is fitted where α is 30,000 to 200,000 per cm, and no gap is given where it ends well below the cells' lowest transitions. The index is at 633 nm, from ε∞ in a finite field, with that spectrum's dispersion.", "check_against_measurements": {"summary": "Against measurements on dense films and bulk glasses of oxides and oxynitrides, this method's mean error, and its root-mean-square error in a change, were: density 1% low and 5% (45 cases); Young's modulus 18% low and 21% (29 cases); index 1% high and 3% (34 cases); dielectric constant κ 3% low and 37% (76 cases); Tauc gap 13% low and 23% (31 cases, and 1 with no value). Over amorphous materials of all sorts, they were 1% high and 2% for 50 bond lengths, and 1% high and 13% for 53 coordination numbers. No formation energy or thermal conductivity was compared.", "properties": {"density": {"bar": "met", "least_change_taken_as_resolved": "12%"}, "Young's modulus": {"bar": "missed, with an error in a change of 21% (23% among films), against a bar of 11% and 64% for predicting no change", "least_change_taken_as_resolved": "26%"}, "refractive index": {"bar": "missed, with an error in a change of 4.1% among films, against a bar of 3.5% and 19% for predicting no change", "least_change_taken_as_resolved": "7%"}, "dielectric constant κ": {"bar": "missed, with an error in a change of 37% (45% among films), against a bar of 15% and 90% for predicting no change", "least_change_taken_as_resolved": "45%"}, "Tauc gap": {"bar": "missed, with an error in a change of 23%, against a bar of 9% and 39% for predicting no change", "least_change_taken_as_resolved": "26%"}, "mean bond length": {"bar": "missed, with an error in a change of 2.7% among films, against a bar of 2% and 22% for predicting no change", "least_change_taken_as_resolved": "4%"}, "mean coordination number": {"bar": "missed, with an error in a change of 13% (15% among films), against a bar of 10% and 69% for predicting no change", "least_change_taken_as_resolved": "17%"}}}, "atoms_in_the_cell": {"O": 66, "Si": 31, "Zn": 4}, "density_g_per_cm3": 2.431, "youngs_modulus_gpa": 51.107, "mean_coordination": 3.886, "mean_bond_length_angstrom": 1.642, "formation_energy_ev_per_atom": -2.843, "static_dielectric_constant": 4.242, "refractive_index": 1.493, "tauc_gap_ev": 5.405, "bulk_modulus_gpa": 32.465, "shear_modulus_gpa": 20.647, "electronic_dielectric_constant": 2.203, "hse06_gap_between_levels_at_gamma_ev": 4.746, "failures": [], "structure_from_the_learned_potential": {"cubic_cell_side_angstrom": 11.449, "positions_angstrom": {"O": [[5.556, 6.039, 3.213], [6.64, 4.012, 2.001], [0.104, 11.339, 7.36], [10.44, 9.252, 8.716], [8.461, 4.356, 9.091], [10.224, 5.172, 4.402], [10.648, 5.15, 7.75], [5.192, 7.94, 4.855], [4.076, 5.203, 11.122], [3.272, 7.495, 3.102], [4.271, 2.351, 8.06], [10.628, 2.928, 9.343], [8.202, 0.314, 6.504], [10.671, 5.272, 1.72], [5.905, 8.924, 9.592], [3.061, 2.949, 0.582], [0.743, 8.328, 2.673], [8.044, 10.335, 9.074], [2.65, 9.988, 2.693], [2.498, 3.715, 9.557], [6.4, 4.017, 10.752], [9.235, 3.385, 2.721], [1.025, 2.348, 2.719], [3.9, 9.014, 6.842], [3.532, 0.296, 1.005], [8.701, 9.185, 6.775], [2.763, 4.214, 6.994], [3.57, 5.831, 5.031], [8.238, 5.853, 2.726], [2.706, 3.395, 4.483], [8.17, 7.74, 8.914], [9.93, 2.533, 6.581], [1.024, 1.464, 5.221], [5.299, 1.168, 6.026], [0.169, 7.224, 0.343], [5.406, 1.858, 1.312], [9.697, 8.159, 1.971], [2.0, 8.861, 4.99], [6.073, 7.576, 7.334], [5.956, 6.304, 9.6], [6.253, 9.946, 6.087], [8.095, 10.134, 4.34], [0.968, 10.554, 9.793], [5.04, 3.864, 5.748], [1.379, 9.083, 7.588], [8.546, 2.416, 10.862], [7.652, 1.439, 2.193], [5.633, 11.387, 8.776], [7.419, 2.796, 5.918], [5.848, 2.328, 3.843], [10.29, 0.955, 2.202], [10.374, 0.505, 10.587], [5.131, 10.917, 2.949], [11.023, 2.693, 0.448], [1.455, 4.977, 0.204], [3.08, 0.967, 3.577], [11.187, 9.753, 0.554], [6.739, 2.271, 8.931], [4.524, 1.559, 10.374], [6.34, 6.226, 0.751], [6.65, 10.863, 11.247], [2.474, 11.125, 6.35], [0.971, 0.527, 0.72], [9.037, 1.355, 4.409], [10.532, 5.272, 10.453], [1.741, 1.897, 7.741]], "Si": [[3.504, 4.312, 5.565], [7.559, 3.287, 9.886], [7.901, 10.293, 5.925], [8.712, 1.783, 5.946], [2.421, 9.501, 6.425], [11.402, 5.616, 0.312], [1.293, 0.779, 6.676], [8.873, 9.121, 8.402], [6.54, 7.61, 8.898], [10.136, 2.117, 10.634], [2.141, 8.627, 3.384], [4.061, 1.704, 0.413], [0.341, 10.062, 8.37], [0.157, 11.019, 11.122], [3.562, 11.269, 2.543], [9.644, 4.963, 2.946], [5.672, 5.447, 10.93], [6.403, 2.516, 2.375], [4.398, 6.792, 4.03], [6.739, 5.604, 2.198], [2.81, 3.046, 8.124], [11.174, 8.363, 1.385], [6.549, 10.42, 9.736], [2.752, 4.249, 11.067], [9.117, 1.808, 2.906], [0.163, 1.664, 1.545], [5.351, 8.576, 6.321], [1.943, 2.054, 4.02], [5.312, 1.51, 8.964], [10.119, 4.484, 9.072], [5.899, 2.535, 5.471]], "Zn": [[5.373, 11.303, 4.79], [8.95, 9.066, 3.245], [10.265, 4.364, 6.093], [6.373, 11.328, 1.499]]}}, "structure_relaxed_by_dft": {"cubic_cell_side_angstrom": 11.433, "positions_angstrom": {"O": [[5.545, 6.039, 3.201], [6.617, 4.006, 1.989], [0.08, 11.312, 7.347], [10.433, 9.226, 8.733], [8.449, 4.344, 9.058], [10.213, 5.166, 4.395], [10.652, 5.153, 7.739], [5.177, 7.96, 4.83], [4.069, 5.173, 11.122], [3.252, 7.48, 3.085], [4.242, 2.336, 8.049], [10.622, 2.928, 9.326], [8.206, 0.321, 6.51], [10.655, 5.273, 1.719], [5.9, 8.895, 9.573], [3.036, 2.921, 0.583], [0.711, 8.311, 2.684], [8.032, 10.304, 9.051], [2.625, 9.978, 2.708], [2.479, 3.699, 9.554], [6.391, 4.0, 10.727], [9.216, 3.381, 2.714], [1.019, 2.374, 2.72], [3.902, 9.021, 6.831], [3.537, 0.267, 0.993], [8.721, 9.17, 6.764], [2.749, 4.213, 6.991], [3.579, 5.837, 5.037], [8.224, 5.844, 2.724], [2.719, 3.397, 4.481], [8.16, 7.702, 8.89], [9.949, 2.533, 6.574], [1.014, 1.474, 5.21], [5.311, 1.163, 6.032], [0.165, 7.224, 0.331], [5.38, 1.851, 1.332], [9.657, 8.168, 1.931], [1.99, 8.835, 4.991], [6.061, 7.547, 7.308], [5.929, 6.276, 9.573], [6.266, 9.93, 6.097], [8.084, 10.133, 4.339], [0.986, 10.561, 9.776], [5.041, 3.862, 5.762], [1.38, 9.064, 7.59], [8.527, 2.409, 10.832], [7.643, 1.429, 2.19], [5.615, 11.354, 8.755], [7.429, 2.803, 5.918], [5.854, 2.332, 3.85], [10.286, 0.953, 2.203], [10.365, 0.508, 10.577], [5.119, 10.894, 2.959], [10.995, 2.704, 0.45], [1.447, 4.97, 0.211], [3.072, 0.981, 3.555], [11.199, 9.758, 0.562], [6.726, 2.262, 8.885], [4.544, 1.562, 10.362], [6.337, 6.214, 0.737], [6.648, 10.856, 11.225], [2.447, 11.112, 6.338], [0.992, 0.558, 0.712], [9.032, 1.353, 4.408], [10.498, 5.262, 10.446], [1.713, 1.892, 7.737]], "Si": [[3.507, 4.318, 5.569], [7.543, 3.274, 9.849], [7.909, 10.283, 5.932], [8.718, 1.786, 5.948], [2.414, 9.486, 6.421], [11.382, 5.614, 0.309], [1.265, 0.78, 6.664], [8.87, 9.087, 8.394], [6.527, 7.578, 8.873], [10.119, 2.119, 10.615], [2.12, 8.608, 3.384], [4.052, 1.687, 0.41], [0.342, 10.044, 8.366], [0.177, 11.02, 11.108], [3.55, 11.247, 2.541], [9.629, 4.959, 2.94], [5.66, 5.427, 10.909], [6.395, 2.51, 2.376], [4.388, 6.796, 4.019], [6.725, 5.595, 2.19], [2.786, 3.041, 8.116], [11.153, 8.361, 1.375], [6.537, 10.395, 9.717], [2.739, 4.23, 11.063], [9.106, 1.802, 2.903], [0.167, 1.68, 1.544], [5.348, 8.568, 6.309], [1.943, 2.065, 4.015], [5.3, 1.497, 8.932], [10.106, 4.482, 9.055], [5.904, 2.536, 5.479]], "Zn": [[5.394, 11.278, 4.79], [8.949, 9.06, 3.249], [10.27, 4.372, 6.081], [6.342, 11.302, 1.492]]}}, "run_times": ["melt and quench on the learned potential PET-MAD-S 1.6 (with VASP's single points, to correct its pressure), 6 runs (98 to 101 atoms): 5,287 to 8,634 s each on 4 vCPUs (AMD EPYC).", "r²SCAN+rVV10 relaxation in VASP, 6 runs (98 to 101 atoms): 693 to 1,423 s each on 16 vCPUs (AMD EPYC, Intel Xeon).", "r²SCAN response to a field in VASP, 4 runs (98 to 101 atoms): 728 to 2,070 s each on 16 vCPUs (AMD EPYC, Intel Xeon).", "r²SCAN+rVV10 force constants in VASP, 4 runs (98 to 101 atoms): 816 to 1,805 s each on 16 vCPUs (AMD EPYC, Intel Xeon).", "r²SCAN+rVV10 elastic constants in VASP, 6 runs (98 to 101 atoms): 1,577 to 5,085 s each on 16 vCPUs (AMD EPYC, Intel Xeon).", "HSE06 levels in VASP, 4 runs (98 to 101 atoms): 142 to 224 s each on 16 vCPUs (AMD EPYC, Intel Xeon).", "r²SCAN optical spectrum in VASP, 4 runs (98 to 101 atoms): 376 to 846 s each on 16 vCPUs (AMD EPYC, Intel Xeon).", "r²SCAN response to a field in VASP (again, by damped steps, as the Born charges had missed their sum rule), 2 runs (100 to 101 atoms): 2,681 to 3,286 s each on 16 vCPUs (AMD EPYC)."]}